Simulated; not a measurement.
{"formula": "CaZn2WN4", "space_group": "Pmn2_1", "property": "band gap under pressure", "method": {"name": "r²SCAN, from cells of slightly less and more volume with the shape and atoms relaxed, at 0 K", "program": "dft", "known_error": "In our tests of r²SCAN on nine mostly stiff crystals without moments, the gap's dE/d ln V was on average 1.0 eV from the measured one and its dE/dP 7 meV per GPa, though a soft crystal's error per GPa can be many times that."}, "notes": ["The slopes leave out spin–orbit coupling, which can change them.", "The remaining notes are on the crystal's structure and ground state.", "The gap in r²SCAN is typically 20 to 30% too narrow, by our tests."], "caution": "Some of these results are doubtful; see the notes after them.", "structure": {"cell": {"a": 7.142, "b": 5.632, "c": 5.36}, "sites": [["Ca", "2a", 0, 0.1861, 0], ["Zn", "4b", 0.2472, 0.3262, 0.4836], ["W", "2a", 0, 0.8096, 0.4788], ["N", "2a", 0, 0.1388, 0.5475], ["N", "2a", 0, 0.7783, 0.1318], ["N", "4b", 0.2107, 0.6621, 0.6099]], "relaxed_in": "r²SCAN", "starting_structure": "a calculated one from the Alexandria database"}, "values": {"gap_slope_with_pressure_meV_per_GPa": 17.2, "gap_slope_with_log_volume_eV": -2.2, "least_direct_gap_slope_with_log_volume_eV": -0.76, "hydrostatic_bulk_modulus_GPa": 128}, "ground_state": {"method": "r²SCAN", "program": "dft", "energy_above_hull_meV_per_atom": 4, "band_gap_eV": 2.7, "band_gap_with_spin_orbit_eV": 2.7, "magnetic_order": "none"}, "notes_on_the_results": {"notes": ["With 2% less and more volume (steps of 0.02 in ln V), and the shape and atoms relaxed, the pressure changes by +2.65 and −2.47 GPa, which is a bulk modulus of 128 GPa. Each 1% of volume changes a by 0.11%, b by 0.51% and c by 0.38%.", "The r²SCAN gap changes by +42 meV when squeezed and by −46 meV when stretched, so dE/d ln V is −2.20 eV and dE/dP is 17.2 meV per GPa.", "The least direct gap changes by +12 meV when squeezed and by −19 meV when stretched, so its dE/d ln V is −0.76 eV and its dE/dP is 6.0 meV per GPa. The two sides differ, so that slope is rough.", "A slope of under 1 eV in the volume is within the method's error, so even its sign is unsure."]}, "run_times": {"this_property": ["r²SCAN relaxation in a fixed cell, 8 runs (16 atoms, 200 k-points): from 18 s (4 steps) to 74 s (3 steps) on 16 vCPUs (AMD EPYC), summing to 4.4 min.", "r²SCAN single point with band energies, 3 runs (16 atoms, 48 k-points, bands at 44 k-points): 27 to 29 s each on 4 vCPUs (AMD EPYC), summing to 84 s.", "Together these used 76 vCPU-minutes."]}}